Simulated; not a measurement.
{"formula": "Sc2PdZn", "space_group": "P4/mmm", "property": "optical response and colour of a metal", "method": {"name": "r²SCAN", "program": "dft", "known_error": "In our tests on 21 metals, its reflectance near 633 nm missed the measured one by 4 percentage points in the median, but by 19 to 28 in copper, TiN and AuAl₂, and in an earlier test by 38 in VN."}, "notes": ["The spectrum is that of independent particles, without local fields or spin–orbit coupling. The free electrons' damping isn't calculated, but taken as 0.1 eV. The transitions between bands are smeared by 0.1 eV, and their lifetimes, which would smooth peaks and dips, are left out.", "A reflectance is a flat surface's at normal incidence, and the colour is that of its mirror reflection in daylight. They and ε are means over polarisations. The film is free-standing and has that mean ε, and the sunlight is AM1.5G. The sphere is far smaller than the wavelength, and a value for a range is a mean over photon energy.", "The lowest plasmon is taken as the first energy at which ε₁ rises through zero with an ε₂ under 2, or under 5 if that zero is sharp. The strongest peak of energy loss can lie far higher. Over 8 eV ε₁ often grazes zero, so the plasmon can be many eV wide, and another zero could have counted. Its energy hasn't been tested against measurement."], "caution": "The crystal's structure or ground state is in some doubt; see the notes after the results.", "structure": {"cell": {"a": 3.318, "c": 6.595}, "sites": [["Sc", "2g", 0, 0, 0.246], ["Pd", "1c", 0.5, 0.5, 0], ["Zn", "1d", 0.5, 0.5, 0.5]], "relaxed_in": "r²SCAN", "starting_structure": "a calculated one from the Open Quantum Materials Database"}, "values": {"unscreened_plasma_energy_of_free_electrons_eV": 4.93, "least_unscreened_plasma_energy_over_polarisations_eV": 4.57, "polarisation_of_plasmon_and_onset": "across c", "lowest_plasmon_eV": 12.55, "interband_onset_eV": null, "reflectance_percent": {"450 nm": 37, "550 nm": 41, "633 nm": 55, "650 nm": 57}, "permittivity_at_633_nm": {"ε1": -4.9, "ε2": 9.0}, "interband_ε2": {"0.5 eV": 31, "0.75 eV": 32, "1 eV": 28, "1.25 eV": 18, "1.5 eV": 15, "2 eV": 8.3, "3 eV": 8.5, "5 eV": 12}, "plasmonic_quality_−ε1/ε2_at_633_nm": 0.55, "colour_CIELAB": {"L*": 71, "a*": 9, "b*": 8, "C*": 12}, "sunlight_absorbed_by_an_opaque_piece_percent": 42, "daylight_through_a_10_nm_film_percent": 47, "width_of_hyperbolic_range_eV": 0.0, "absorption_of_a_small_sphere_in_water_um2_per_um3": {"400 to 700 nm": 25, "700 to 1350 nm": 7.1}, "mean_interband_ε2_from_800_to_2500_nm": 24}, "ground_state": {"method": "r²SCAN", "program": "dft", "energy_above_hull_meV_per_atom": 0, "magnetic_order": "none"}, "notes_on_the_results": {"notes": ["The free electrons' plasma energy is 4.93 eV (5.1 across c and 4.6 along c). The plasmon is given for light polarised across c, where the crystal conducts best. That polarisation's ε₁ first rises through zero at 2.29 eV, but with an ε₂ of 7.8 that is too damped to count as a plasmon. The lowest zero that is sharp, or has little loss, is the plasmon at 12.55 eV.", "Up to 8 eV, the mean ε₂ of the transitions between bands has a local peak of 12 at 5.3 eV. For light polarised across c, the ε₂ of the transitions between bands is already over 1 at 0.3 eV, the lowest energy that is looked at, so no onset is given. A clear window, in which it stays under 1 just above the plasmon, is looked for only where the plasmon lies under 5 eV.", "At 633 nm, depending on the polarisation, it reflects 52% across c and 60% along c, a contrast of 8 points.", "Between 0.5 and 5 eV, a small sphere of it in water absorbs with its most prominent peak at 2.21 eV, where its cross-section for each volume is 28 μm² per μm³ and ε is −2.7 + 7.9i for the polarisation that absorbs most. By 5 eV that cross-section has risen further, to 39. The sphere's plasmon needs ε₁ near −3.5 and a small ε₂.", "From 4.92 eV to 5.29 eV, ε₁ is negative for one polarisation and positive for another, and that is the widest of several such stretches. But to count as hyperbolic it has to be larger in size than ε₂ in both, and no such range is 0.05 eV wide. Within that stretch it comes nearest at 5.14 eV, where ε is 1.4 + 11i across c and −1.5 + 13i along c.", "The remaining notes are on the crystal's structure and ground state.", "Learned potentials relaxed some other structures of this formula and put them higher, and DFT didn't calculate them, so one may still be lower."]}, "run_times": {"this_property": ["r²SCAN single point with independent-particle optics (4 atoms, 810 k-points, 405-point k-mesh for the optics, 65 bands, k·p interpolation between the k-points): 33 s on 4 vCPUs (AMD EPYC)."]}}